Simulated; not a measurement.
{"formula": "Ga2SiF6", "space_group": "Pnnm", "property": "band gap under pressure", "method": {"name": "r²SCAN, from cells of slightly less and more volume with the shape and atoms relaxed, at 0 K", "program": "dft", "known_error": "In our tests of r²SCAN on nine mostly stiff crystals without moments, the gap's dE/d ln V was on average 1.0 eV from the measured one and its dE/dP 7 meV per GPa, though a soft crystal's error per GPa can be many times that."}, "notes": ["The remaining notes are on the crystal's structure and ground state.", "The gap of a halide in r²SCAN is typically 25 to 35% too narrow, by our tests."], "structure": {"cell": {"a": 7.27, "b": 7.873, "c": 5.353}, "sites": [["Ga", "4g", 0.4263, 0.2182, 0], ["Si", "2a", 0, 0, 0], ["F", "4g", 0.1108, 0.1902, 0], ["F", "8h", 0.1457, 0.9284, 0.2245]], "relaxed_in": "r²SCAN", "starting_structure": "a calculated one from the Alexandria database"}, "values": {"gap_slope_with_pressure_meV_per_GPa": -117, "gap_slope_with_log_volume_eV": 1.54, "least_direct_gap_slope_with_log_volume_eV": 1.36, "hydrostatic_bulk_modulus_GPa": 13.1}, "ground_state": {"method": "r²SCAN", "program": "dft", "energy_above_hull_meV_per_atom": 104, "band_gap_eV": 4.31, "magnetic_order": "none"}, "notes_on_the_results": {"notes": ["With 2% less and more volume (steps of 0.02 in ln V), and the shape and atoms relaxed, the pressure changes by +0.27 and −0.25 GPa, which is a bulk modulus of 13.1 GPa. Each 1% of volume changes a by 0.47%, b by 0.46% and c by 0.07%.", "The r²SCAN gap changes by −28 meV when squeezed and by +33 meV when stretched, so dE/d ln V is 1.54 eV and dE/dP is −117.4 meV per GPa.", "The least direct gap changes by −24 meV when squeezed and by +31 meV when stretched, so its dE/d ln V is 1.36 eV and its dE/dP is −104.0 meV per GPa.", "The remaining notes are on the crystal's structure and ground state.", "The crystal's relaxation began in space group P2_1/c with 18 atoms in the primitive cell, and ended within 0.03 Å of the higher symmetry of space group Pnnm."]}, "run_times": {"this_property": ["r²SCAN relaxation in a fixed cell, 9 runs (18 atoms, 128 k-points): from 9 s (1 step) to 28 s (5 steps) on 16 vCPUs (AMD EPYC), summing to 2.7 min.", "r²SCAN single point with band energies, 3 runs (18 atoms, 36 k-points, bands at 54 k-points): 8 to 9 s each on 16 vCPUs (AMD EPYC), summing to 26 s.", "Together these used 50 vCPU-minutes."]}}